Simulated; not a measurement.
{"formula": "Cu2O", "space_group": "Pn-3m", "property": "a dopant's or impurity's charge states, levels and formation energy", "of": {"defect": "H on O's site"}, "series": ["Guests on O's site in Cu2O (Pn-3m)", "H on O's site in different crystals"], "results": {"r²SCAN": {"method": {"name": "r²SCAN supercell at one k-point, searched from several starting structures in PBEsol, corrected for its size, and set against HSE06's band edges, with the energies of the states that are stable or nearly so from a larger supercell of 120 atoms", "program": "VASP 6.6.1 for the supercells and the alignment of the band edges, and our DFT code for the host's permittivities, gap in HSE06 and competing phases, with our own scripts for the search, the relaxations and the size correction", "known_error": "As it's run here, 16 levels of single donors were 0.12 eV from measured ones on average, or 39% of their mean depth. It gave no value for 4 more, which may be the harder ones. The tests of the method as it's run here weren't blind: the calculation, and our rules for which values count, were refined after results on those cases had been seen, though nothing was fitted to them. With earlier builds and no larger supercell, a blind test missed our pass mark on 20 donors, whose depths were 0.15 eV from measured ones on average (75% of the mean depth). Formation energies were checked only for 8 interstitial 3d metals in Si, and were 0.43 eV (16%) from measured ones on average, and mostly too low.", "formation_energies": "They are VASP's, all raised by 0.04 eV, which is our DFT code's difference from it on single points at a charge of +1, each with its own elements. That is because VASP's PAW files here are lighter."}, "values": {"host_band_gap_in_HSE06_eV": 2.03, "stable_charges": [1, 0, -1], "transition_levels": [{"charges": "+1/0", "above_valence_band_eV": 1.14, "below_conduction_band_eV": 0.9}, {"charges": "0/-1", "above_valence_band_eV": 1.65, "below_conduction_band_eV": 0.38}], "formation_energy_with_fermi_level_at_valence_band_top_eV": {"+1": 1.01, "0": 2.15, "-1": 3.8}, "formation_energy_with_fermi_level_in_mid_gap_eV": 2.03, "growth_for_these_energies": {"favours_the_defect": "most", "chemical_potentials_from_elements_at_0_K_eV": {"H": -0.78, "O": -1.57}, "in_equilibrium_with": ["the phases into which the crystal would decompose, in its place", "elemental Cu", "solid CuO from the Materials Project", "solid H₂O from the Materials Project"]}, "unpaired_electrons": {"+1": 0, "0": 1, "-1": 0}, "capture_of_a_carrier": {"charge_before": 0, "captures": "hole", "zero_phonon_line_eV": 1.14, "relaxation_energy_eV": 0.17, "mean_phonon_energy_meV": null, "huang_rhys_factor": null, "emission_peak_if_radiative_eV": 0.97, "emission_width_at_300_K_eV": null}}, "bader_charges": {"method": "Bader's partition of r²SCAN's density in our DFT code, on VASP's structures and spins, in units of e. They are usually much smaller than formal charges.", "by_the_cell's_charge": {"+1": {"guest": -0.36, "atom_that_it_replaces": -1.15, "nearest_neighbours": [{"element": "Cu", "count": 4, "mean_charge": 0.44, "in_the_perfect_crystal": 0.57}]}, "0": {"guest": -0.31, "atom_that_it_replaces": -1.15, "nearest_neighbours": [{"element": "Cu", "count": 3, "mean_charge": 0.36, "in_the_perfect_crystal": 0.57}]}, "−1": {"guest": -0.38, "atom_that_it_replaces": -1.15, "nearest_neighbours": [{"element": "Cu", "count": 3, "mean_charge": 0.3, "in_the_perfect_crystal": 0.57}]}}}, "second_code": {"method": "Our DFT code repeated the stable states in r²SCAN as single points on VASP's structures and spins, with its own PAW files and its own energies of the elements. It then searched each for a lower electronic state, with the spin free and the atoms held. The structures, the band edges, any change in a larger supercell and any hydrogen-like estimate are taken from the first calculation, so those aren't checked.", "levels_above_valence_band": {"(+1/0)": {"VASP_eV": 1.14, "dft_eV": 1.19, "difference_as_percent_of_the_gap": 2.6}, "(0/−1)": {"VASP_eV": 1.65, "dft_eV": 1.65, "difference_as_percent_of_the_gap": -0.2}}, "formation_energy_from_the_elements_in_mid_gap": {"VASP_eV": 2.78, "dft_eV": 2.82, "difference_as_percent": 1.6}, "search_by_charge": {"+1": "It found no state more than 0.05 eV lower.", "0": "It found no state more than 0.05 eV lower.", "−1": "It found no state more than 0.05 eV lower."}}, "g0w0": {"method": "Our DFT code ran G₀W₀ from r²SCAN, without spin–orbit coupling, on the host's own cell, with a k-mesh of 4×4×4, and on the defect's closed shells, with the supercell's 54 sites and one k-point. A closed shell's quasiparticle gives the level with the atoms held, and our own code corrects that for the cell's size, taking its charge as a point. VASP's energy of the relaxation that follows is added where an electron leaves, and subtracted where one arrives. A level that takes several electrons at once is the mean of its steps. These levels weren't converged in the cell's size or checked against measurements, and a d or f level can depend strongly on the functional from which G₀W₀ starts.", "host's_gap_eV": 1.7, "levels": {"(+1/0)": {"r²SCAN's_level_as_percent_of_HSE06's_gap": 56, "G₀W₀'s_level_above_its_valence_band_eV": 0.88, "as_percent_of_its_gap": 52, "steps": [{"from_charge": 1, "to_charge": 0, "G₀W₀'s_level_with_the_atoms_held_eV": 1.33, "r²SCAN's_relaxation_energy_eV": 0.46, "change_in_a_larger_supercell_eV": 0.01}]}, "(0/−1)": {"r²SCAN's_level_as_percent_of_HSE06's_gap": 81, "doubt": "Our DFT code warned of this quasiparticle, or it mixes several of r²SCAN's orbitals.", "G₀W₀'s_level_above_its_valence_band_eV": 1.36, "as_percent_of_its_gap": 80, "steps": [{"from_charge": -1, "to_charge": 0, "G₀W₀'s_level_with_the_atoms_held_eV": 1.22, "r²SCAN's_relaxation_energy_eV": 0.1, "change_in_a_larger_supercell_eV": 0.04}]}}}}, "HSE06": {"method": {"name": "HSE06 supercell at one k-point, with the atoms relaxed from where r²SCAN left them after a search in PBEsol, and corrected for its size, with r²SCAN's changes of energy in a larger supercell of 120 atoms", "program": "Our DFT code, after the semilocal runs in VASP 6.6.1, with our own scripts for the search, the relaxations and the size correction", "known_error": "As it's run here, 19 levels of single donors were 0.10 eV from measured ones on average, or 32% of their mean depth. It gave no value for 1 more, which may be the harder ones. The tests of the method as it's run here weren't blind: the calculation, and our rules for which values count, were refined after results on those cases had been seen, though nothing was fitted to them. With an earlier build of VASP, no larger supercell and the atoms held, a blind test missed our pass mark on 20 donors, whose depths were 0.13 eV from measured ones on average (59% of the mean depth)."}, "values": {"host_band_gap_eV": 2.03, "stable_charges": [1, 0, -1], "transition_levels": [{"charges": "+1/0", "above_valence_band_eV": 1.31, "below_conduction_band_eV": 0.72}, {"charges": "0/-1", "above_valence_band_eV": 1.49, "below_conduction_band_eV": 0.54}], "capture_of_a_carrier": {"charge_before": 0, "captures": "hole", "zero_phonon_line_eV": 1.31, "relaxation_energy_eV": 0.62, "mean_phonon_energy_meV": 48, "huang_rhys_factor": null, "classical_barrier_to_nonradiative_capture_eV": 0.19, "emission_peak_if_radiative_eV": 0.69, "emission_width_at_300_K_eV": 0.48}}}, "DD-RSH-CAM": {"method": {"name": "DD-RSH-CAM supercell at one k-point, with the atoms relaxed from where r²SCAN left them after a search in PBEsol, and corrected for its size, with r²SCAN's changes of energy in a larger supercell of 120 atoms", "program": "Our DFT code, after the semilocal runs in VASP 6.6.1, with our own scripts for the search, the relaxations and the size correction", "known_error": "As it's run here, 20 levels of single donors were 0.15 eV from measured ones on average, or 50% of their mean depth, and mostly too deep. The tests of the method as it's run here weren't blind: the calculation, and our rules for which values count, were refined after results on those cases had been seen, though nothing was fitted to them. With an earlier build of VASP, no larger supercell and the atoms held, a blind test missed our pass mark on 17 donors, whose depths were 0.19 eV from measured ones on average (79% of the mean depth)."}, "values": {"host_band_gap_eV": 2.34, "stable_charges": null, "transition_levels": [{"charges": "+1/0", "above_valence_band_eV": null, "below_conduction_band_eV": null}, {"charges": "0/-1", "above_valence_band_eV": null, "below_conduction_band_eV": null}]}}}, "formation_energy_from_the_elements_in_mid_gap": {"about": "The guest comes from its element at 0 K, and any atom that it replaces returns to its own, so no compound limits their chemical potentials. The Fermi level is in the middle of HSE06's gap, and each method has its own lowest charge there. The elements have r²SCAN's structures and magnetic orders in each method, but for weak moments and moves worth under 0.05 eV, and any change that r²SCAN found in a larger supercell is added in each. Unless it's noted otherwise, the r²SCAN and rev-vdW-DF2 values are VASP's, shifted by our DFT code's difference from it on single points in r²SCAN. The HSE06 value comes from the same code and supercells as its levels, with no dispersion forces. The rev-vdW-DF2 value comes from single points in VASP on r²SCAN's structures and spins, at each charge within 0.5 eV of the lowest in r²SCAN. HSE06's and rev-vdW-DF2's formation energies haven't been checked against measurements.", "r²SCAN": {"program": "VASP, shifted towards our DFT code", "charge": 1, "energy_eV": 2.82}, "HSE06": {"program": "our DFT code", "charge": 1, "energy_eV": 2.87, "by_charge_with_fermi_level_at_valence_band_top_eV": {"+1": 1.85, "0": 3.16, "−1": 4.65}}, "rev-vdW-DF2": {"program": "VASP, shifted towards our DFT code", "charge": 1, "energy_eV": 2.73}, "agreement": {"on_the_sign": "they agree", "spread_eV": 0.14, "spread_as_percent_of_the_mean_size": 5}}, "explaining_quantities": {"about": "These are for the first supercell, and the charges that came out stable, except those whose energy is only an estimate. Each functional relaxes from the last one's structure, and stops once it's predicted to gain under 8 meV more (16 in r²SCAN, after its first step), so distances may be a few hundredths of an Å off its own minimum, or still the last one's. One k-point can split bonds that should be equal, by as much as 6% for a soft centre in a narrow gap, and so a splitting of that size doesn't show a real distortion. A guest's move off its site may be false too. Orbitals are Kohn–Sham ones at the supercell's one k-point, which misses the band edges, and count from that functional's own valence-band top with no correction for the cell's charge, so they aren't transition levels. The nearest atoms needn't all be bonded.", "host_band_edges_on_r²SCAN's_structure_with_the_mean_potentials_aligned": {"r²SCAN": {"valence_band_top_eV": 0.0, "conduction_band_bottom_eV": 0.79}, "HSE06": {"valence_band_top_eV": -0.82, "conduction_band_bottom_eV": 1.21}}, "host_static_permittivity_in_r²SCAN_principal_values": [9.2, 9.2, 9.2], "r²SCAN": {"moments_and_shares": "within VASP's atomic spheres", "nearest_atoms_of_the_replaced_atom_Å": {"Cu": [1.84, 1.84, 1.84, 1.84]}, "by_charge": {"+1": {"nearest_atoms_Å": {"Cu": [1.62, 1.63, 1.63, 1.63]}, "guest_off_its_site_Å": 0.0, "largest_move_of_a_host_atom_Å": 0.22, "the_cell's_moment_μB": 0, "highest_filled_orbital": {"eV": -0.26, "percent_on_the_guest": 0}, "lowest_empty_orbital": {"eV": 0.9, "percent_on_the_guest": 0}}, "0": {"nearest_atoms_Å": {"Cu": [1.72, 1.73, 1.73, 2.52]}, "guest_off_its_site_Å": 1.26, "largest_move_of_a_host_atom_Å": 0.46, "the_cell's_moment_μB": 1, "moment_on_the_guest_μB": 0.05, "highest_filled_orbital": {"eV": 0.39, "percent_on_the_guest": 4}, "lowest_empty_orbital": {"eV": 0.64, "percent_on_the_guest": 4}}, "-1": {"nearest_atoms_Å": {"Cu": [1.78, 1.79, 1.79, 2.38]}, "guest_off_its_site_Å": 1.45, "largest_move_of_a_host_atom_Å": 0.47, "the_cell's_moment_μB": 0, "highest_filled_orbital": {"eV": 0.58, "percent_on_the_guest": 4}, "lowest_empty_orbital": {"eV": 1.06, "percent_on_the_guest": 0}}}}, "HSE06": {"moments_and_shares": "Hirshfeld's and Voronoi's, in our DFT code", "nearest_atoms_of_the_replaced_atom_Å": {"Cu": [1.84, 1.84, 1.84, 1.84]}, "by_charge": {"+1": {"nearest_atoms_Å": {"Cu": [1.64, 1.65, 1.65, 1.65]}, "guest_off_its_site_Å": 0.0, "largest_move_of_a_host_atom_Å": 0.2, "the_cell's_moment_μB": 0, "highest_filled_orbital": {"eV": -0.28, "percent_on_the_guest": 0}, "lowest_empty_orbital": {"eV": 2.0, "percent_on_the_guest": 4}}, "0": {"nearest_atoms_Å": {"Cu": [1.71, 1.72, 1.73, 2.53]}, "guest_off_its_site_Å": 1.26, "largest_move_of_a_host_atom_Å": 0.42, "the_cell's_moment_μB": 1, "moment_on_the_guest_μB": 0.07, "highest_filled_orbital": {"eV": 0.71, "percent_on_the_guest": 10}, "lowest_empty_orbital": {"eV": 1.59, "percent_on_the_guest": 9}}, "-1": {"nearest_atoms_Å": {"Cu": [1.79, 1.8, 1.81, 2.36]}, "guest_off_its_site_Å": 1.48, "largest_move_of_a_host_atom_Å": 0.43, "the_cell's_moment_μB": 0, "highest_filled_orbital": {"eV": 0.96, "percent_on_the_guest": 10}, "lowest_empty_orbital": {"eV": 2.24, "percent_on_the_guest": 1}}}}, "DD-RSH-CAM": {"moments_and_shares": "Hirshfeld's and Voronoi's, in our DFT code", "nearest_atoms_of_the_replaced_atom_Å": {"Cu": [1.84, 1.84, 1.84, 1.84]}, "by_charge": {"+1": {"is_settled": false, "nearest_atoms_Å": {"Cu": [1.67, 1.67, 1.67, 1.67]}, "guest_off_its_site_Å": 0.0, "largest_move_of_a_host_atom_Å": 0.18, "the_cell's_moment_μB": 0, "highest_filled_orbital": {"eV": -0.23, "percent_on_the_guest": 0}, "lowest_empty_orbital": {"eV": 2.43, "percent_on_the_guest": 4}}, "0": {"is_settled": false, "nearest_atoms_Å": {"Cu": [1.72, 1.73, 1.74, 2.54]}, "guest_off_its_site_Å": 1.26, "largest_move_of_a_host_atom_Å": 0.38, "the_cell's_moment_μB": 1, "moment_on_the_guest_μB": 0.05, "highest_filled_orbital": {"eV": 1.1, "percent_on_the_guest": 12}, "lowest_empty_orbital": {"eV": 2.66, "percent_on_the_guest": 6}}, "-1": {"is_settled": false, "nearest_atoms_Å": {"Cu": [1.8, 1.81, 1.81, 2.33]}, "guest_off_its_site_Å": 1.52, "largest_move_of_a_host_atom_Å": 0.39, "the_cell's_moment_μB": 0, "highest_filled_orbital": {"eV": 1.2, "percent_on_the_guest": 11}, "lowest_empty_orbital": {"eV": 2.67, "percent_on_the_guest": 1}}}}}, "structure": {"host": {"relaxed_in": "r²SCAN", "relaxed_by": "our DFT code", "origin_choice": 2, "cell": {"a": 4.247}, "sites": [["Cu", "4b", 0, 0, 0], ["O", "2a", 0.25, 0.25, 0.25]], "starting_structure": "a measured one from the Crystallography Open Database"}, "defect_in_r²SCAN": {"supercell_vectors_Å": [[0.0, -4.247, -8.493], [-8.493, 0.0, 4.247], [-4.247, 8.493, 0.0]], "the_16_nearest_atoms_from_the_guest_by_charge_Å": {"+1": [["Cu", -0.94, -0.93, -0.94], ["Cu", 0.96, 0.95, -0.91], ["Cu", -0.95, 0.92, 0.95], ["Cu", 0.94, -0.94, 0.95], ["Cu", 3.11, -1.0, -1.03], ["Cu", 3.1, 1.06, 1.04], ["Cu", -3.13, 1.05, -1.03], ["Cu", 1.06, -3.13, -1.03], ["Cu", -3.14, -1.02, 1.04], ["Cu", 1.01, 1.03, 3.15], ["Cu", 1.03, -1.05, -3.14], ["Cu", -1.01, 3.15, -1.04], ["Cu", -1.04, -1.05, 3.14], ["Cu", -1.03, 1.04, -3.16], ["Cu", 1.02, 3.16, 1.05], ["Cu", -1.03, -3.16, 1.04]], "0": [["Cu", -1.72, 0.0, -0.02], ["Cu", 0.03, -0.01, 1.73], ["Cu", 0.03, 1.73, 0.01], ["Cu", 2.46, -0.41, -0.4], ["Cu", 0.39, -2.54, -0.42], ["Cu", 0.41, -0.42, -2.54], ["O", 1.49, -1.53, -1.52], ["Cu", -1.72, 1.73, 1.74], ["O", -2.71, -1.19, -1.24], ["O", 1.2, 2.73, -1.22], ["O", 1.18, -1.24, 2.74], ["Cu", 2.34, 1.77, 1.78], ["Cu", -1.76, 1.77, -2.44], ["Cu", -1.78, -2.45, 1.76], ["O", 3.42, 0.71, 0.72], ["O", -0.7, 0.71, -3.5]], "-1": [["Cu", -1.78, 0.11, 0.1], ["Cu", -0.04, 1.79, 0.11], ["Cu", -0.06, 0.08, 1.79], ["Cu", 2.34, -0.29, -0.29], ["Cu", 0.32, -2.43, -0.34], ["Cu", 0.36, -0.3, -2.43], ["O", 1.45, -1.45, -1.45], ["O", -2.78, -1.07, -1.13], ["Cu", -1.79, 1.85, 1.89], ["O", 1.1, 2.85, -1.1], ["O", 1.07, -1.13, 2.85], ["Cu", 2.24, 1.9, 1.9], ["O", 3.3, 0.84, 0.83], ["Cu", -1.86, -2.33, 1.86], ["Cu", -1.84, 1.88, -2.33], ["O", -0.79, -3.39, 0.79]]}}}, "notes": {"on all the methods": ["Charges from +1 to −1 were calculated, in a supercell of 54 atoms whose images lie 9.5 Å apart. There, at one mean-value k-point, away from Γ, VASP relaxed 43 defect structures with PBEsol, and then, with r²SCAN, the best at each charge that the defect held. A relaxation stops, often at its first step in the second functional, once it is predicted to gain under 4 meV more in the first or 8 meV in the second (16 after its first step), and that gain is counted. One that runs out of steps may have up to 50 meV left. The size correction (after Kumagai and Oba) uses a static permittivity of 9.2. Of the structures in PBEsol, 28 began from random distortions, at charges of +1, 0 and −1. Where PBEsol left other forms near the best there, the lowest few were relaxed in r²SCAN too. Last, three in PBEsol began from the best structure of a nearby charge. That stage found no clearly lower state that is counted.", "Only the nearest neighbours are listed, so longer bonds may be left out.", "Every value leaves out spin–orbit coupling, which in r²SCAN narrows the host's gap by 0.09 eV (11%).", "The host was relaxed with its symmetry kept. On a coarser k-mesh that both codes took, VASP's gap with the supercell's PAW files differs from our DFT code's in HSE06 by +0.007 eV (+0.4%), and in DD-RSH-CAM by +0.018 eV (+0.8%).", "DD-RSH-CAM's share of exact exchange comes from the electronic permittivity in r²SCAN, and wasn't made self-consistent. Fitted to the screening in the random-phase approximation on r²SCAN's bands, its inverse range is 1.37 Å⁻¹.", "The search can still miss a lower structure. In 91 settled defects of a random sample, twelve further random starting structures at each charge that they held lowered the least energy at some Fermi level by over 0.1 eV in 11, in r²SCAN's first supercell. The median of those falls was 0.4 eV (17% of the gap), and the largest 1.9 eV. Counting unstable charges too, 27 of 424 states fell by over 0.1 eV. This record's values include no such further random structures.", "To scale any error here, 0.1 eV is 4.9% of this crystal's gap in HSE06. The tests and other runs of ours that the methods' notes cite mostly used earlier builds of the programs."], "on r²SCAN": ["Aligned by the mean electrostatic potential, HSE06's valence-band top lies 0.82 eV below r²SCAN's, and its conduction-band bottom 0.42 eV above r²SCAN's, whose gap is 0.79 eV with the supercell's settings. Unless it is said below, a deep level stays put while those edges move, so its depth changes by that edge's shift.", "With r²SCAN, VASP also relaxed the states that are stable or nearly so in a larger supercell, of 120 atoms whose images lie 12.7 Å apart, and corrected them likewise. That changed their energies by −0.05 eV at +1, −0.04 eV at 0 and 0.00 eV at −1. The results include those changes, while the structures and the relaxation that follows a capture are the first cell's. Any other charge takes the change of the nearest one that was repeated. Counting from the valence-band top, the first cell alone gave (+1/0) at 1.13 eV; (0/−1) at 1.61 eV.", "At a charge of +1, it has 4 Cu at 1.63 Å, where O had 4 Cu at 1.84 Å. At a charge of 0, with one unpaired electron, it has 3 Cu at 1.73 Å, where O had 4 Cu at 1.84 Å (of which 1 Cu is now 3.00 Å away), and lies 1.3 Å off the site. At a charge of −1, it has 3 Cu at 1.79 Å, where O had 4 Cu at 1.84 Å (of which 1 Cu is now 3.20 Å away), and lies 1.4 Å off the site.", "These energies put the crystal 34 meV per atom above its competing phases of other formulas, so it is taken as level with them, which narrows the chemical potentials' range or fixes them.", "At a charge of 0 the defect can capture a hole from the valence-band top, which frees 1.14 eV. The atoms then move, by 6.1 amu^½ Å in mass-weighted distance, and give 0.17 eV to phonons, so the emission peaks at 0.97 eV. The two states' parabolas cross 1.4 eV up, which is the classical barrier to capture without light. Any error in HSE06's gap passes into these energies. With the atoms held, the captured hole's level lies near its band as the supercell's own run has that, which needn't be at the edge from which these energies count. So it may be mixed with that band's states, which would weaken the forces, and the phonons' energy, the Huang–Rhys factor and any emission's width aren't settled. In our tests of an earlier version of this method in GaN, emission peaks were 0.15 to 0.9 eV too low, or 4 to 26% of its gap.", "H₂ and O₂ are taken as no richer than at 1000 K and 1 bar, and all else is at 0 K. ", "The level (0/−1) lies inside r²SCAN's own conduction band, and would leave the gap if it moved with that edge to HSE06's.", "The chemical potentials rest on energies at 0 K in r²SCAN, by our DFT code, of the elements, the host and any competing phases, each relaxed within its symmetry and searched for lower magnetic states in small cells. Those phases were picked from lists of known and predicted crystals by earlier calculations and learned potentials' estimates, so one may have been missed. Unmeasured cells that seem to be only the host with a little of the guest weren't counted.", "The potentials depend on a compound that is made of molecules, and is counted as a solid at 0 K. If it's a gas in a real growth, the defect's cost could differ by an eV or more.", "Between the charges +1 and 0 this H's Bader charge changes by only 0.05 e, so the carriers that make that difference probably lie mostly on the host's atoms.", "Between the charges 0 and −1 this H's Bader charge changes by only 0.07 e, so the carriers that make that difference probably lie mostly on the host's atoms."], "on HSE06": ["Our DFT code then relaxed the perfect cell and three of the defect's structures in HSE06, on the same lattice. The perfect cell's atoms moved by up to 0.01 Å, which gained 0.01 eV, and the defect's structures were given the same moves beforehand. The valence-band top is the perfect cell's highest level, moved by HSE06's step from its k-point to the true top, and the gap of 2.0 eV is HSE06's by our DFT code.", "At each structure's end our DFT code searched for a lower electronic state, with the net spin free. The atoms were held in that search, so it can miss a state that is lower only once they have moved. For the states that count it found none more than 0.03 eV lower.", "With r²SCAN, VASP also relaxed the states that are stable or nearly so in a larger supercell, of 120 atoms whose images lie 12.7 Å apart, and corrected them likewise. That changed their energies by −0.05 eV at +1, −0.04 eV at 0 and 0.00 eV at −1. HSE06 wasn't run in that cell, and its energies at those charges are given the same changes. Any other charge takes the change of the nearest one that was repeated.", "As the Fermi level rises through the gap, the defect's charge goes from +1 to 0, then −1. (+1/0) lies 1.31 eV above the valence-band top and 0.72 eV below the conduction-band bottom. (0/−1) lies 1.49 eV above the valence-band top and 0.54 eV below the conduction-band bottom.", "Counting from the valence-band top, the study from r²SCAN's energies, in the same gap, has (+1/0) at 1.14 eV; (0/−1) at 1.65 eV.", "At a charge of +1, it has 4 Cu at 1.65 Å, where O had 4 Cu at 1.84 Å. At a charge of 0, with one unpaired electron, it has 3 Cu at 1.72 Å, where O had 4 Cu at 1.84 Å (of which 1 Cu is now 3.03 Å away), and lies 1.3 Å off the site. At a charge of −1, it has 3 Cu at 1.80 Å, where O had 4 Cu at 1.84 Å (of which 1 Cu is now 3.26 Å away), and lies 1.5 Å off the site.", "The defect's own relaxation in HSE06 gained 0.02 eV at +1, 0.06 eV at 0 and 0.05 eV at −1.", "At a charge of 0 the defect can capture a hole from the valence-band top, which frees 1.31 eV. The atoms then move, by 5.6 amu^½ Å in mass-weighted distance, and give 0.62 eV to phonons, so the emission peaks at 0.69 eV. By the forces that set off that motion, the phonons' mean energy is 48 meV. That makes the band 0.41 eV wide at half its height in the cold, and 0.48 eV at 300 K. The two states' parabolas cross 0.19 eV up, which is the classical barrier to capture without light. Any error in HSE06's gap passes into these energies. Stiff modes rule the phonons' mean energy, and far softer ones the atoms' motion, so that Huang–Rhys factor can't be trusted. This hybrid's light, as it's calculated here, wasn't checked against measurement.", "The charge 0 is stable by only 0.09 eV, which is within this method's error, so it may not be stable at all."], "on DD-RSH-CAM": ["Our DFT code then relaxed the perfect cell and three of the defect's structures in DD-RSH-CAM, on the same lattice. The perfect cell's atoms moved by up to 0.01 Å, which gained 0.01 eV, and the defect's structures were given the same moves beforehand. The valence-band top is the perfect cell's highest level, moved by DD-RSH-CAM's step from its k-point to the true top, and the gap of 2.3 eV is DD-RSH-CAM's by our DFT code. DD-RSH-CAM's share of exact exchange falls from 100% at short range to 12% at long range, which is the inverse of the crystal's electronic permittivity, and is half way between at 0.3 Å. In our tests DD-RSH-CAM gives Cu₂O its measured gap, but makes those of CuCl, CuBr and CuI 0.5 to 0.8 eV too wide.", "At each structure's end our DFT code searched for a lower electronic state, with the net spin held, since that search didn't finish in the perfect cell. The atoms were held in that search, so it can miss a state that is lower only once they have moved. For the states that count it found none more than 0.03 eV lower.", "With r²SCAN, VASP also relaxed the states that are stable or nearly so in a larger supercell, of 120 atoms whose images lie 12.7 Å apart, and corrected them likewise. That changed their energies by −0.05 eV at +1, −0.04 eV at 0 and 0.00 eV at −1. DD-RSH-CAM wasn't run in that cell, and its energies at those charges are given the same changes. Any other charge takes the change of the nearest one that was repeated.", "As the Fermi level rises through the gap, the defect's charge seems to go from +1 to 0, then −1. (+1/0) isn't settled, and came out 1.41 eV above the valence-band top and 0.93 eV below the conduction-band bottom. (0/−1) isn't settled, and came out 2.27 eV above the valence-band top and 0.07 eV below the conduction-band bottom.", "Counting from the valence-band top, the study from r²SCAN's energies, in HSE06's gap of 2.0 eV, has (+1/0) at 1.14 eV; (0/−1) at 1.65 eV. That puts (+1/0) 0.90 eV and (0/−1) 0.38 eV below HSE06's conduction-band bottom.", "At a charge of +1, it has 4 Cu at 1.67 Å, where O had 4 Cu at 1.84 Å. At a charge of 0, with one unpaired electron, it has 3 Cu at 1.73 Å, where O had 4 Cu at 1.84 Å (of which 1 Cu is now 3.08 Å away), and lies 1.3 Å off the site. At a charge of −1, it has 3 Cu at 1.81 Å, where O had 4 Cu at 1.84 Å (of which 1 Cu is now 3.30 Å away), and lies 1.5 Å off the site.", "The defect's own relaxation in DD-RSH-CAM gained 0.07 eV at +1, 0.18 eV at 0 and 0.14 eV at −1.", "The following capture's numbers are only for information, and aren't settled, since its level isn't. At a charge of 0 the defect can capture a hole from the valence-band top, which frees 1.41 eV. The atoms then move, by 5.2 amu^½ Å in mass-weighted distance, and give 0.84 eV to phonons, so the emission peaks at 0.57 eV. By the forces that set off that motion, the phonons' mean energy is 45 meV, and so the Huang–Rhys factor is 19. That makes the band 0.45 eV wide at half its height in the cold, and 0.54 eV at 300 K. The two states' parabolas cross 0.10 eV up, which is the classical barrier to capture without light. Any error in DD-RSH-CAM's gap passes into these energies."]}, "run_times": ["HSE06 single point, with a search for lower states, in our DFT code, 2 runs (54 atoms): 190 to 524 s each on 8 vCPUs (AMD EPYC, Intel Xeon).", "HSE06 relaxation, with a search for lower states, in our DFT code, 4 runs (54 atoms): 206 to 2,065 s each on 8 vCPUs (AMD EPYC, Intel Xeon).", "HSE06 band edges of the host in our DFT code (6 atoms): 7 s on 16 vCPUs (AMD EPYC).", "DD-RSH-CAM single point, with a search for lower states, in our DFT code, 2 runs (54 atoms): 538 to 2,464 s each on 8 vCPUs (Intel Xeon).", "DD-RSH-CAM relaxation, with a search for lower states, in our DFT code, 4 runs (54 atoms): 387 to 7,717 s each on 8 vCPUs (AMD EPYC, Intel Xeon).", "DD-RSH-CAM band edges of the host in our DFT code (6 atoms): 8 s on 16 vCPUs (AMD EPYC).", "HSE06 single point of a reference in our DFT code, 2 runs (2 atoms): 5 to 10 s each on 8 vCPUs (AMD EPYC).", "r²SCAN single point, with a search for lower states, in our DFT code, 4 runs (54 atoms): 33 to 133 s each on 8 vCPUs (AMD EPYC, Intel Xeon).", "r²SCAN single point of a reference in our DFT code, 2 runs (2 atoms): 4 to 9 s each on 8 vCPUs (AMD EPYC).", "G₀W₀ of the host in our DFT code (6 atoms): 28 s on 16 vCPUs (Intel Xeon).", "G₀W₀ of a doped supercell in our DFT code, 2 runs (54 atoms): 83 to 84 s each on 16 vCPUs (Intel Xeon)."]}